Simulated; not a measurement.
{"formula": "BaPrAlSe4", "space_group": "P2_1/m", "property": "effective masses", "method": {"name": "r²SCAN+rVV10 without spin–orbit coupling or phonons, as the bare bands' conductivity masses, averaged over each edge's carriers at 300 K", "program": "Our DFT code and BoltzTraP2 26.3.1", "known_error": "We have no test with 4f electrons in the core, and in our tests against HSE06 with spin–orbit coupling, r²SCAN's mean masses were 8% off for the electrons of 12 semiconductors and 13% off for the holes of nine, which were mostly too light."}, "notes": ["A carrier's mass is the harmonic mean over directions.", "The distance to the next band is the least at one k-point, among the states within 0.1 eV of the edge.", "Real 4f levels, which are left out, can lie within the gap, and then take the place of a band edge.", "Coordinates of k are in the reciprocal axes of the conventional cell.", "The remaining notes are on the crystal's structure and ground state.", "Pr is calculated as trivalent, with its 4f electrons held in the core, so their moment and levels are left out. Its PAW file is pslibrary's, regenerated with an added f projector that was set by agreement with VASP.", "The gap in r²SCAN+rVV10 is typically 20 to 30% too narrow, by our tests."], "structure": {"cell": {"a": 6.876, "b": 6.961, "c": 8.771, "beta": 107.92}, "sites": [["Ba", "2e", 0.2435, 0.25, 0.4363], ["Pr", "2e", 0.2725, 0.25, 0.9455], ["Al", "2e", 0.7253, 0.25, 0.8151], ["Se", "2e", 0.9185, 0.25, 0.6352], ["Se", "2e", 0.9264, 0.25, 0.0853], ["Se", "4f", 0.4902, 0.5086, 0.7672]], "relaxed_in": "r²SCAN+rVV10", "starting_structure": "a calculated one from the Alexandria database"}, "values": {"electron_mass_mₑ": 0.58, "electron_masses_by_direction_mₑ": {"along [10−1]": 0.48, "along b": 0.55, "at 15° from [101]": 0.79}, "electron_density_of_states_mass_mₑ": 0.59, "effective_density_of_conduction_states_at_300_K_per_cm3": 1.1e+19, "conduction_bottom_at": "zone-boundary point k = (0.5, 0, 0)", "distance_to_the_next_conduction_band_eV": 1.09, "hole_mass_mₑ": 0.65, "hole_masses_by_direction_mₑ": {"along b": 0.25, "at 5° from the normal to the bc plane": 3.0, "at 5° from c": 5.0}, "hole_density_of_states_mass_mₑ": 1.4, "effective_density_of_valence_states_at_300_K_per_cm3": 4e+19, "valence_top_at": "Γ", "distance_to_the_next_valence_band_eV": 0.22}, "ground_state": {"method": "r²SCAN+rVV10", "program": "our DFT code", "energy_above_hull_meV_per_atom": 12, "magnetic_order_without_4f_moments": "none"}, "run_times": {"this_property": ["Our DFT code, r²SCAN+rVV10 single point with band energies, 6 runs (14 atoms, 24 k-points): from 10 s (bands at 42 k-points) to 35 s (bands at 320 k-points) on 16 vCPUs (Intel Xeon), summing to 2.4 min.", "BoltzTraP2, band interpolation and Boltzmann transport (14 atoms, 3 bands, 694 irreducible k-points): 14 s on 4 vCPUs (AMD EPYC).", "Together these used 39 vCPU-minutes."]}}